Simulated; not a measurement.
{"formula": "CaAu2In5", "space_group": "Immm", "property": "Mössbauer parameters", "of": {"nucleus": "197Au"}, "method": {"name": "r²SCAN", "program": "dft", "known_error": "Those of linear gold(I) were 11 to 38% too small, and those of square-planar gold(III) up to 1.9 mm/s off, most of all where the measured one is near zero."}, "notes": ["Spin–orbit coupling is left out, which can move the gradients at and beside Au and In. In our tests it moved some heavy elements' by next to nothing, and Bi's in Bi₂Se₃ by over half.", "The line was fitted to shifts from −1.47 to +2.45 mm/s, so one outside that range may be further off."], "values": {"sites": {"Au": {"isomer_shift_mm_per_s": null, "quadrupole_splitting_mm_per_s": -1.09, "Vzz_1e21_V_per_m2": -9.83, "asymmetry": 0.52, "Vzz_axis": "along b"}}}, "structure": {"cell": {"a": 4.34, "b": 8.382, "c": 10.566}, "sites": [["Ca", "2a", 0, 0, 0], ["Au", "4j", 0.5, 0, 0.2276], ["In", "2d", 0.5, 0, 0.5], ["In", "8l", 0, 0.19, 0.3519]], "relaxed_in": "r²SCAN", "starting_structure": "a guess, made by putting other elements into a known structure and scaling its cell"}, "ground_state": {"method": "r²SCAN", "program": "dft", "energy_above_hull_meV_per_atom": 70, "magnetic_order": "none"}, "notes_on_the_results": {"notes": ["The parameters are for atoms at rest. Velocities are for the γ ray of 77.3 keV. The splitting has the sign of eQVzz, for the ground level's tabulated quadrupole moment Q of +547 mb (Stone, IAEA, INDC(NDS)-0833, 2021).", "At Au the isomer shift comes out as +3.74 mm/s.", "By Löwdin's projections in the DFT code, Au's d orbitals hold 9.63 electrons, and dxy + dx²−y² − (dxz + dyz)/2 − dz² is +0.04, with z along the axis of Vzz. These counts move charge from anions to cations, so they compare only between sites with like neighbours, and to about 0.03 electron. A positive imbalance makes Vzz more positive, but uneven p orbitals, which aren't counted, often outweigh it.", "The isomer shift is against a source in Pt, from the density at the nucleus by a straight line that is fitted to the measured shifts of 12 sites. It misses those by nearly a fifth of their range, so the shift isn't given as a value."]}, "run_times": {"this_property": ["r²SCAN single point with electric field gradients (8 atoms, 2,160 k-points): 50 s on 4 vCPUs (Intel Xeon).", "r²SCAN single point with electric field gradients on a coarser k-mesh as a check (8 atoms, 1,080 k-points): 53 s on 4 vCPUs (Intel Xeon).", "r²SCAN single point (8 atoms, 540 k-points): 38 s on 4 vCPUs (AMD EPYC).", "Together these used 9.4 vCPU-minutes."]}}